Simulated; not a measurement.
{"formula": "CuNb3O8", "space_group": "P2_1/c", "property": "surface energy and band edges", "of": {"face": "(1 0 -2)", "termination": "O, with CuO at 0.35 Å beneath it as cut"}, "method": {"name": "r²SCAN on a slab, with HSE06 for the band edges that are marked so", "program": "dft", "known_error": "In our tests on ten faces, ionisation energies were on average 0.4 eV off in HSE06 and 0.8 in r²SCAN, and up to 1.1 and 1.7 too low (MgO), and seven faces' affinities 0.3 and 0.4 eV off on average, and up to 0.9 and 1.2; the surface energy is untested."}, "notes": ["The cut breaks 13.2 Cu–O (2.09 to 2.30 Å) and 8.8 Nb–O (2.06 to 2.12 Å) bonds per nm², for the two new faces together.", "The slab is bare and stoichiometric. A learned potential (PET-OMat) chose its cut and starting positions, from which r²SCAN relaxed it, with its middle held. A reconstruction may have been missed.", "The remaining notes are on the crystal's structure and ground state.", "r²SCAN binds monovalent Cu in oxides too weakly against divalent Cu and the metal, by about 0.1 eV for each Cu atom in our test against measurement. So it makes Cu₂O unstable against CuO and Cu, though the real one is stable.", "r²SCAN puts Cu's and Ag's filled d levels too high, so such a compound's gap is typically 0.8 to 1.5 eV too narrow, and can close."], "caution": "Some of these results are doubtful; see the notes after them.", "values": {"surface_energy_J_per_m2": 0.91, "ionisation_energy_eV": 6.43, "electron_affinity_eV": 5.59, "ionisation_energy_hse06_eV": 7.11, "electron_affinity_hse06_eV": 5.34, "gap_at_face_eV": 0.85, "tensile_surface_stress_averaged_over_directions_N_per_m": -2.3, "outer_atoms_move_out_from_slab_middle_A": {"O": 0.4}}, "structure": {"cell": {"a": 7.523, "b": 5.047, "c": 15.314, "beta": 107.35}, "sites": [["Cu", "4e", 0.2409, 0.244, 0.0801], ["Nb", "4e", 0.0164, 0.7448, 0.1645], ["Nb", "4e", 0.2478, 0.7494, 0.4242], ["Nb", "4e", 0.4911, 0.2378, 0.3324], ["O", "4e", 0.0032, 0.0692, 0.0987], ["O", "4e", 0.0849, 0.581, 0.7844], ["O", "4e", 0.1475, 0.0734, 0.4527], ["O", "4e", 0.2349, 0.6025, 0.1549], ["O", "4e", 0.2782, 0.0781, 0.8452], ["O", "4e", 0.3507, 0.6028, 0.5387], ["O", "4e", 0.416, 0.0724, 0.2182], ["O", "4e", 0.4585, 0.5737, 0.8995]], "relaxed_in": "r²SCAN", "starting_structure": "a calculated one from the Materials Project", "slab": {"atoms": 144, "thickness_A": 18.3, "surface_cell": {"a": 5.05, "b": 17.98, "gamma": 90.0}}}, "ground_state": {"method": "r²SCAN", "program": "dft", "energy_above_hull_meV_per_atom": 18, "magnetic_order": "none"}, "notes_on_the_results": {"notes": ["Relaxing moves O atoms by up to 1.6 Å, so the values are of a face that has rearranged, and may no longer end as it was cut."]}, "run_times": {"this_property": ["The learned potential PET-OMat, first guess at the structure, which DFT may not use (48 atoms): 13 s on 4 vCPUs (AMD EPYC).", "The learned potential PET-OMat, screening and relaxations of candidate slabs, 4 runs: from 3.3 min (at most 128 atoms, 1 face) to 16 min (at most 200 atoms, 10 faces) on 16 vCPUs, summing to 31 min.", "r²SCAN relaxation in a fixed cell, 6 runs (cell with vacuum): from 31 s (48 atoms, 15 k-points, 7 steps) to 4.2 min (144 atoms, 10 k-points, 7 steps) on 16 vCPUs (AMD EPYC), summing to 12 min.", "r²SCAN single point, 12 runs: from 13 s (48 atoms, 12 k-points, cell with vacuum) to 2.4 min (144 atoms, 12 k-points, cell with vacuum) on 16 vCPUs (AMD EPYC), summing to 11 min.", "r²SCAN single point with band energies, 5 runs: from 15 s (48 atoms, 32 k-points, bands at 1 k-point) to 4.0 min (144 atoms, 12 k-points, bands at 18 k-points, cell with vacuum) on 16 vCPUs (AMD EPYC), summing to 10 min.", "HSE06 single point with band energies (48 atoms, 32 k-points, bands at 2 k-points): 73 s on 32 vCPUs (AMD EPYC).", "HSE06 single point, 3 runs (cell with vacuum): from 1.9 min (48 atoms, 12 k-points) to 12 min (96 atoms, 8 k-points) on 16 vCPUs (AMD EPYC), summing to 18 min.", "Together these used 23 vCPU-hours.", "These runs were for 3 cuts of its faces together."]}}